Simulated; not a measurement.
{"material": "amorphous SiO₂/largely crystalline HfO₂ with an oxide layer of 50% Ca and 50% Sn", "family": "dipole layers between amorphous silica and largely crystalline hafnia", "design": {"dopant": "Sn", "codopant": "Ca", "share": 50}, "added_cations_1e14_per_cm2": {"Ca": 3.63, "Sn": 3.63}, "method": "Learned potentials made this structure. NEP89 quenched the two films, and PET-MAD relaxed them, and then, with every mass set to 25 u, melted the middle of the stack at 5000 K, held it at 3200 K for 4.5 ps, cooled it to 1400 K in 9 ps and then to 100 K, and relaxed it. r²SCAN at 500 eV (PAW, Γ point, dipole correction) then relaxed it for up to 12 steps, towards 0.12 eV/Å. Atoms tagged 0 stayed where the potentials put them, and those tagged 2 moved as one body. The undoped stacks' and crystalline oxides' values were calculated beforehand in the DFT code, with the same PAW files. A threshold shift is the vacuum step of a blank, which is the same stack with a layer of HfO₂, less this stack's.", "check_against_measurements": "This method missed its check: for six elements, differences between mean shifts were 0.32 V off, where 0.25 was allowed and predicting no change gives 0.44. That supports a large change's direction, and not its size. The other quantities are unchecked. No measured shift was compared for Ca. No measured shift was compared for Sn.", "limits": "There is no silicon channel, gate metal or fixed charge, and the layer was put at the interface by hand. The potentials have no explicit long-range electrostatics. PET-MAD's energies favour large dipoles more than r²SCAN's do, so it probably exaggerates differences between layers. The slab's free faces can set its gap. The melt's height is fixed by an assumed volume for each oxide, which the added thickness mostly repeats.", "note": "This is one small glass. Its step scatters from glass to glass by 0.6 to 1.2 V, depending on the layer, so only the mean of many is a prediction. A state's shares are as the DFT code divides it among the atoms, and another division would give other shares.", "zero_of_the_shifts": "The blank only adds HfO₂ to HfO₂, which should shift nothing, yet its vacuum step lies 0.26 ± 0.05 V from that of the stack with no layer, for an unknown cause. So the zero of these shifts is unsure by about that much, and those from the blank were mostly more negative than the measured ones.", "threshold_shift_of_all_cells_V": {"mean": -0.522, "standard_error": 0.074, "cells": 123, "mean_from_the_stack_with_no_layer": -0.273}, "r2SCAN": {"vacuum_step_hafnia_less_silica_eV": -2.292, "slab_gap_eV": 3.249, "highest_filled_state_shares": {"Si": 0.03, "O": 0.95, "Hf": 0.0, "Sn": 0.01, "Ca": 0.0}, "lowest_empty_state_shares": {"Si": 0.04, "O": 0.57, "Hf": 0.05, "Sn": 0.33, "Ca": 0.02}, "threshold_shift_V": -0.012, "largest_force_left_eV_per_angstrom": 0.095, "dopants": {"Ca": {"effective_coordination_number": 5.44, "oxygen_bond_angstrom": 2.374, "share_of_its_oxygens_on_Si": 0.57, "share_of_its_oxygens_on_Hf": 0.52}, "Sn": {"effective_coordination_number": 4.72, "oxygen_bond_angstrom": 2.013, "share_of_its_oxygens_on_Si": 0.5, "share_of_its_oxygens_on_Hf": 0.39}}, "Si_O_Si_bridges": 40, "oxygens_on_one_Si": 17, "O_O_bonds": 0}, "structure_from_the_learned_potentials": {"cell_angstrom": [10.5, 10.5, 29.0], "elements": "Si O Si Si Si O O Si O O Si O O O O O Si O Si O O O O Si O Si Si O O O O Si O O O Si Si Si O O O Si Si Si Si O Si O O O O O O Si O O Si O O O O O O O O O Si O O Si O O Hf Hf O O O O Hf O Hf O O O O O O O Hf O O O O Hf Hf O O O Hf Hf O O Hf Hf O O O Hf O O O O O O O Hf Hf O Hf O O O O O O O O Hf O Hf O Hf Hf O O Hf O Hf O Hf O Hf Hf O O Sn Ca O O Sn O O O Sn O O O Sn Ca Ca Ca O O O", "tags": "00010100000110000111010101100011010000111011011010101100001101001110101121222121112211121121222212212221221122112221221111221112121121122122111111111111111111111111", "positions_angstrom": [[4.517, 4.554, 6.176], [3.075, 4.313, 6.869], [4.161, 9.939, 6.193], [6.854, 6.301, 10.912], [8.043, 7.101, 6.258], [6.065, 0.929, 12.028], [4.951, 3.144, 5.519], [3.866, 0.668, 8.674], [1.1, 3.578, 8.536], [8.564, 9.489, 8.624], [5.426, 1.963, 6.536], [10.106, 9.488, 11.057], [8.365, 2.401, 15.626], [9.339, 2.092, 8.264], [1.422, 2.11, 6.428], [8.844, 5.83, 5.662], [1.598, 0.598, 7.009], [1.807, 7.977, 18.241], [4.556, 1.34, 11.606], [5.721, 6.538, 12.12], [9.036, 8.365, 6.32], [6.059, 8.944, 13.08], [6.899, 2.22, 7.102], [5.474, 5.278, 15.316], [2.257, 0.732, 8.487], [5.298, 7.547, 13.366], [8.839, 8.79, 10.109], [7.51, 6.721, 7.756], [4.508, 1.939, 7.89], [8.569, 0.456, 6.367], [10.052, 5.746, 11.779], [0.246, 9.248, 12.486], [5.689, 4.797, 7.282], [2.114, 5.439, 13.237], [2.621, 10.382, 5.973], [6.006, 6.187, 8.055], [9.541, 4.578, 6.377], [8.461, 1.982, 6.883], [3.648, 7.636, 13.356], [7.933, 7.4, 10.609], [1.132, 10.397, 13.178], [9.264, 9.726, 7.157], [2.101, 7.05, 13.464], [6.998, 10.122, 12.334], [1.624, 3.633, 6.983], [3.554, 0.532, 12.571], [2.393, 0.813, 13.641], [5.227, 0.574, 5.721], [5.64, 6.86, 14.807], [0.638, 4.596, 6.118], [1.3, 7.889, 12.224], [5.017, 7.252, 7.334], [2.966, 0.331, 15.104], [4.297, 9.496, 19.052], [9.304, 4.631, 8.011], [4.519, 5.859, 5.185], [5.155, 7.275, 5.708], [0.322, 10.137, 7.202], [5.83, 6.004, 9.66], [5.721, 1.509, 14.8], [6.736, 7.377, 5.324], [2.413, 5.934, 10.237], [4.384, 8.617, 5.286], [4.37, 9.854, 7.832], [5.037, 5.082, 16.884], [9.682, 3.533, 10.468], [9.111, 4.467, 11.69], [8.979, 3.137, 5.861], [7.662, 9.721, 10.96], [10.008, 3.449, 8.896], [4.293, 0.66, 10.181], [7.537, 4.872, 11.331], [3.759, 2.911, 22.295], [1.908, 6.472, 19.449], [9.002, 1.5, 21.81], [3.761, 1.538, 23.77], [2.012, 4.028, 21.993], [8.675, 10.174, 18.811], [0.26, 2.914, 22.291], [9.417, 2.524, 18.123], [3.663, 3.981, 18.049], [2.004, 2.376, 13.572], [5.508, 1.5, 21.809], [3.757, 6.798, 23.74], [4.375, 4.629, 14.261], [0.135, 7.808, 20.155], [5.853, 10.068, 19.282], [2.014, 9.285, 21.981], [5.619, 6.62, 19.573], [3.885, 9.932, 17.525], [7.26, 4.359, 23.814], [9.159, 6.229, 14.735], [3.756, 4.356, 23.815], [0.263, 8.168, 22.261], [5.508, 5.506, 23.379], [9.008, 4.026, 21.998], [8.934, 7.675, 17.997], [3.765, 9.594, 23.799], [9.012, 0.244, 23.387], [9.689, 7.987, 15.292], [5.507, 4.026, 22.003], [0.262, 4.359, 23.808], [7.262, 8.165, 22.266], [4.486, 1.168, 16.265], [0.259, 6.798, 23.733], [5.505, 6.753, 21.787], [6.406, 0.259, 16.905], [8.855, 6.477, 19.643], [5.517, 9.283, 21.984], [2.012, 6.758, 21.783], [3.96, 8.162, 19.974], [3.862, 5.532, 19.493], [7.257, 1.54, 23.771], [0.264, 9.596, 23.799], [0.261, 1.54, 23.76], [9.213, 1.415, 19.669], [3.764, 8.166, 22.263], [7.257, 6.799, 23.742], [5.437, 1.514, 19.736], [3.608, 0.252, 19.885], [7.282, 2.295, 20.001], [9.097, 4.829, 17.039], [9.004, 6.755, 21.784], [7.266, 9.595, 23.805], [7.187, 5.349, 19.311], [0.279, 9.26, 16.523], [0.313, 2.641, 20.276], [2.011, 5.506, 23.372], [5.701, 7.781, 17.984], [7.257, 2.912, 22.296], [0.098, 5.36, 19.359], [7.224, 9.082, 17.866], [9.009, 5.506, 23.374], [8.073, 9.173, 15.921], [5.153, 2.403, 17.934], [5.514, 0.244, 23.388], [2.015, 1.502, 21.808], [0.277, 4.015, 17.754], [9.012, 9.283, 21.982], [2.015, 0.244, 23.385], [7.292, 7.85, 20.147], [2.0, 1.55, 19.751], [0.004, 9.029, 18.459], [2.05, 5.217, 17.764], [9.663, 8.736, 13.529], [7.568, 0.621, 15.299], [6.468, 3.017, 13.226], [1.971, 2.69, 18.152], [8.915, 3.667, 13.09], [9.038, 4.296, 15.046], [0.632, 4.014, 15.622], [3.451, 2.971, 16.131], [4.575, 2.93, 11.737], [0.72, 6.702, 10.497], [10.048, 7.711, 9.384], [0.575, 0.213, 19.403], [6.871, 4.487, 15.073], [2.427, 3.938, 14.666], [2.461, 8.806, 16.202], [3.823, 4.995, 11.535], [7.323, 3.592, 17.598], [8.005, 0.283, 13.42], [1.356, 7.466, 14.811], [3.801, 2.812, 20.112]]}, "structure_after_r2SCAN": {"cell_angstrom": [10.5, 10.5, 29.0], "elements": "Si O Si Si Si O O Si O O Si O O O O O Si O Si O O O O Si O Si Si O O O O Si O O O Si Si Si O O O Si Si Si Si O Si O O O O O O Si O O Si O O O O O O O O O Si O O Si O O Hf Hf O O O O Hf O Hf O O O O O O O Hf O O O O Hf Hf O O O Hf Hf O O Hf Hf O O O Hf O O O O O O O Hf Hf O Hf O O O O O O O O Hf O Hf O Hf Hf O O Hf O Hf O Hf O Hf Hf O O Sn Ca O O Sn O O O Sn O O O Sn Ca Ca Ca O O O", "tags": "00010100000110000111010101100011010000111011011010101100001101001110101121222121112211121121222212212221221122112221221111221112121121122122111111111111111111111111", "positions_angstrom": [[4.517, 4.554, 6.176], [3.075, 4.313, 6.869], [4.161, 9.939, 6.193], [6.974, 6.418, 10.885], [8.043, 7.101, 6.258], [6.302, 1.107, 11.865], [4.951, 3.144, 5.519], [3.866, 0.668, 8.674], [1.1, 3.578, 8.536], [8.564, 9.489, 8.624], [5.426, 1.963, 6.536], [10.325, 9.576, 10.967], [8.701, 2.618, 15.615], [9.339, 2.092, 8.264], [1.422, 2.11, 6.428], [8.844, 5.83, 5.662], [1.598, 0.598, 7.009], [2.157, 8.236, 18.165], [4.762, 1.475, 11.518], [5.856, 6.754, 12.068], [9.036, 8.365, 6.32], [6.26, 9.171, 13.079], [6.899, 2.22, 7.102], [5.762, 5.475, 15.228], [2.257, 0.732, 8.487], [5.504, 7.766, 13.324], [8.991, 8.858, 10.09], [7.51, 6.721, 7.756], [4.508, 1.939, 7.89], [8.569, 0.456, 6.367], [10.284, 5.808, 11.663], [0.497, 9.411, 12.396], [5.689, 4.797, 7.282], [2.421, 5.639, 13.142], [2.621, 10.382, 5.973], [6.006, 6.187, 8.055], [9.541, 4.578, 6.377], [8.461, 1.982, 6.883], [3.862, 7.904, 13.381], [8.059, 7.488, 10.551], [1.419, 10.566, 13.044], [9.264, 9.726, 7.157], [2.344, 7.241, 13.402], [7.21, 10.317, 12.305], [1.624, 3.633, 6.983], [3.874, 0.707, 12.614], [2.642, 0.998, 13.59], [5.227, 0.574, 5.721], [5.898, 7.058, 14.739], [0.638, 4.596, 6.118], [1.525, 8.029, 12.152], [5.017, 7.252, 7.334], [3.195, 0.557, 15.073], [4.618, 9.742, 18.961], [9.304, 4.631, 8.011], [4.519, 5.859, 5.185], [5.155, 7.275, 5.708], [0.322, 10.137, 7.202], [5.903, 6.03, 9.678], [5.995, 1.739, 14.73], [6.736, 7.377, 5.324], [2.594, 6.102, 10.061], [4.384, 8.617, 5.286], [4.37, 9.854, 7.832], [5.33, 5.311, 16.798], [9.693, 3.553, 10.462], [9.267, 4.587, 11.649], [8.979, 3.137, 5.861], [7.902, 9.807, 10.994], [10.008, 3.449, 8.896], [4.333, 0.698, 10.173], [7.674, 5.02, 11.373], [4.107, 3.163, 22.211], [2.238, 6.731, 19.36], [9.351, 1.752, 21.726], [4.11, 1.791, 23.685], [2.36, 4.281, 21.909], [9.011, 10.428, 18.728], [0.609, 3.166, 22.206], [9.748, 2.797, 18.071], [3.975, 4.238, 17.962], [2.24, 2.56, 13.498], [5.856, 1.752, 21.725], [4.105, 7.05, 23.656], [4.679, 4.797, 14.175], [0.476, 8.072, 20.067], [6.17, 10.315, 19.208], [2.362, 9.538, 21.897], [5.953, 6.874, 19.493], [4.202, 10.157, 17.433], [7.608, 4.611, 23.73], [9.437, 6.444, 14.651], [4.104, 4.608, 23.731], [0.611, 8.421, 22.177], [5.856, 5.759, 23.295], [9.356, 4.278, 21.914], [9.273, 7.927, 17.905], [4.114, 9.847, 23.715], [9.361, 0.496, 23.303], [9.977, 8.197, 15.239], [5.856, 4.279, 21.919], [0.61, 4.611, 23.724], [7.611, 8.417, 22.181], [4.761, 1.4, 16.188], [0.607, 7.051, 23.649], [5.853, 7.006, 21.703], [6.709, 0.508, 16.842], [9.189, 6.736, 19.55], [5.865, 9.535, 21.9], [2.36, 7.01, 21.699], [4.298, 8.42, 19.907], [4.197, 5.789, 19.402], [7.605, 1.793, 23.686], [0.612, 9.848, 23.715], [0.61, 1.792, 23.676], [9.552, 1.665, 19.588], [4.112, 8.418, 22.179], [7.605, 7.051, 23.658], [5.76, 1.76, 19.647], [3.929, 0.505, 19.782], [7.611, 2.538, 19.91], [9.406, 5.082, 16.96], [9.352, 7.007, 21.7], [7.614, 9.848, 23.72], [7.522, 5.612, 19.237], [0.612, 9.47, 16.438], [0.652, 2.896, 20.2], [2.359, 5.759, 23.288], [6.022, 8.036, 17.909], [7.605, 3.165, 22.212], [0.423, 5.625, 19.27], [7.548, 9.343, 17.799], [9.358, 5.759, 23.29], [8.395, 9.444, 15.864], [5.45, 2.638, 17.849], [5.863, 0.497, 23.304], [2.364, 1.754, 21.724], [0.6, 4.282, 17.653], [9.36, 9.536, 21.898], [2.363, 0.497, 23.301], [7.636, 8.113, 20.058], [2.326, 1.816, 19.667], [0.341, 9.29, 18.368], [2.372, 5.488, 17.674], [9.927, 8.965, 13.484], [7.861, 0.879, 15.236], [6.647, 3.238, 13.115], [2.286, 2.959, 18.076], [9.127, 3.822, 13.066], [9.308, 4.514, 14.972], [0.937, 4.253, 15.532], [3.733, 3.196, 16.049], [4.754, 3.07, 11.602], [0.914, 6.841, 10.414], [10.174, 7.789, 9.331], [0.911, 0.482, 19.29], [7.156, 4.688, 14.995], [2.721, 4.127, 14.56], [2.786, 8.996, 16.095], [4.024, 5.138, 11.314], [7.655, 3.814, 17.546], [8.214, 0.529, 13.356], [1.592, 7.637, 14.753], [4.134, 3.06, 20.039]]}, "run_times": ["melt and quench of 2 cells with the learned potential PET-MAD, 64 runs (164 atoms): 2,916 to 5,098 s each on 4 vCPUs (AMD EPYC, Intel Xeon).", "r²SCAN relaxation, 128 runs (164 atoms): 119 to 1,020 s each on 16 vCPUs (AMD EPYC, Intel Xeon).", "HSE06 single point, 2 runs (164 atoms): 821 to 843 s each on 16 vCPUs (Intel Xeon)."]}